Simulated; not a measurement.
{"material": "A free film of polar orthorhombic (Pca2₁) HfO2 with (001) faces, 6 layers of cations thick, at +3% biaxial strain, with 1 × (OH⁻ added on the polarisation's positive face and H⁺ added on its negative one) in the cell", "series": ["A free film of polar orthorhombic (Pca2₁) HfO2 with (001) faces, 6 layers of cations thick, with 1 × (OH⁻ added on the polarisation's positive face and H⁺ added on its negative one) in the cell. What changes is the strain.", "A free film of polar orthorhombic (Pca2₁) HfO2 with (001) faces, 6 layers of cations thick, at +3% biaxial strain. What changes is what cancels the polarisation's bound charge.", "A free film of a compound in the phase polar orthorhombic (Pca2₁) with (001) faces, 6 layers of cations thick, at +3% biaxial strain, with 1 × (OH⁻ added on the polarisation's positive face and H⁺ added on its negative one) in the cell. What changes is the compound."], "method": "Plane-wave PAW DFT in VASP 6.6.1, with static nuclei and a 600 eV cutoff, on a neutral periodic film of Hf12O25H2 with 14 Å of vacuum and a dipole correction. It was cut from the crystal's r²SCAN+rVV10 structure (indexed on a cell of 5.225, 5.015 and 5.038 Å at 90.0°, 90.0° and 90.0°), with a face of 5.165 × 5.381 Å at 90.0°. Energies are on a 2×2 k-mesh that is shifted off Γ. Levels are on a 2×2 one with Γ, which can miss a band's edge, and so are HSE06's energies, as differences from r²SCAN+rVV10's. One-shot HSE06 is HSE06's energy and levels on r²SCAN+rVV10's orbitals, without self-consistency. There is no vibrational energy, substrate or electrode. The learned potential PET-MAD, with an electrostatic term of ours, relaxed 792 arrangements of a face on 1 cut of the crystal, with the inside held, and then 48 whole films. It also relaxed 1 start made from the forms that like films take at another thickness or strain, in a smaller cell or in a like compound. With steps from PET-MAD, r²SCAN+rVV10 relaxed 3 structures, and this is the lowest that keeps the phase. The others ended +0.06 and +0.06 eV from it. No larger cell was searched, and no other phase unless this film or a like one fell into it. Every atom was free, with no symmetry. The other functionals' values are single points on that structure and on its crystal's. By our own marks, a film keeps its phase if at most a twentieth of its middle layers' bonds break, as few are new, and as vectors they lie within 0.35 Å of the crystal's on average. A bond that moves by over 1.2 Å counts as broken.", "known_errors": ["We have no measured energy for this sort of ending.", "The crystals' ionisation energies in HSE06, one-shot or self-consistent, against 9 from photoemission on oxides and GaN: 7% off on average (our mark is 10%), and 3 are too large in size; the changes between them are 71% off (mark 50%), and 24 of 27 go the right way. This missed our marks.", "A search with twice the effort, from another seed, found a lower form, by over 0.02 J/m², in 3 of 34 films with an ending or moved ions that keep their phase. The largest gain was 0.09 J/m², or 8% of their mean surface energy.", "The records give the forms so found, but a film with no such start may have missed as much.", "With hydrogen on the faces, the levels depend on which of several nearly tied arrangements is lowest. In 33 of our first 94 watered films with several forms, those within 0.1 eV of each other differed by over 0.5 eV in the vacuum's step, and by up to 1.9 eV, or 30% of an ionisation energy.", "In PBEsol, Quantum ESPRESSO's energies for each area differ from VASP's by 1.1% on average, in 82 of our bare films.", "On average over the 348 of our bare HfO2 films that had both, one-shot HSE06 differs from self-consistent HSE06 by 0.3% in the energy for each area, +0.05 eV (+0.6%) in the ionisation energy and +0.13 eV (+2.5%) in the gap.", "Another code, our DFT code, with its own PAW files, puts the polar, antipolar and tetragonal crystals' r²SCAN+rVV10 energies over the monoclinic's within 2.1 meV per cation of VASP's, and within 3.5%."], "doubts": ["Some of these results are doubtful; see the notes after them."], "thickness_at_the_crystal's_density_nm": 1.49, "r²SCAN+rVV10_phase": "Of the 42 bonds that its middle has as cut, it has broken 0, and it has made 0 new. As vectors they lie 0.12 Å from the crystal's. The coordination there is 6.7. So it keeps its phase.", "energies": {"about": "The film's energy over that of its crystal under the same strain and the gases, for the area of its two faces, so it's their mean. The cell takes up 1 H2O, as free molecules at 0 K.", "surface_energy_J_per_m2": {"r²SCAN+rVV10": 1.502, "r²SCAN": 1.32, "PBEsol": 1.22, "LDA": 1.306, "one-shot HSE06": 1.245, "HSE06": 1.241, "spread_as_percent_of_the_main_value": 19}, "the_compound's_usual_phase": "monoclinic (P2₁/c)", "the_film's_energy_over_that_phase's_crystal_and_the_gases_meV_per_cation": {"r²SCAN+rVV10": 564.6, "r²SCAN": 513.6, "PBEsol": 492.3, "LDA": 551.3, "one-shot HSE06": 509.1, "HSE06": 508.6}, "its_own_crystal's_part_of_that_meV_per_cation": {"r²SCAN+rVV10": 130.3, "r²SCAN": 132.0, "PBEsol": 139.6, "LDA": 173.7, "one-shot HSE06": 149.2, "HSE06": 149.7}, "energy_of_the_change_from_the_bare_film_eV": {"for": "each pair of charges", "r²SCAN+rVV10": -0.877, "r²SCAN": -0.612, "PBEsol": -0.405, "LDA": -0.629, "one-shot HSE06": -0.237, "HSE06": -0.229, "methods_agree_on_the_sign": "yes"}}, "r²SCAN+rVV10_stress": {"about": "The film's stress beyond its crystal's, as the mean of its two faces. It's positive where a face would shrink, and x is along the cell's first axis.", "surface_stress_N_per_m": {"xx": 0.8, "yy": -0.29, "xy": 2.64}, "the_crystal's_own_GPa": {"xx": 13.54, "yy": 11.88, "xy": -0.01}}, "r²SCAN+rVV10_polarisation": {"the_crystal's_bound_charge_by_formal_charges": "0.82 e on each face of the cell (47 μC/cm²), positive on the bottom", "opposite_charge_of_the_moved_ions_e": 1, "cations'_mean_shift_against_the_anions_along_x_y_and_the_normal_A": {"in_the_crystal": [0.0, 0.0, -0.254], "in_the_film's_middle": [0.011, -0.004, -0.321]}, "about_that_shift": "The film's is the crystal's, plus the mean change in each middle cation's offset from the centre of the 8 anions that are its nearest in the unstrained crystal.", "that_shift_in_the_middle_along_the_crystal's_as_percent_of_it": 126}, "levels_eV": {"the_top's_vacuum_over_the_bottom's": {"r²SCAN+rVV10": -0.53, "r²SCAN": -0.53, "PBEsol": -0.55, "LDA": -0.56, "HSE06": -0.6}, "about_the_edges": "Against the vacuum beside each face. The film's own edges are its last filled and first empty levels, wherever in the film they lie. The crystal's edges are those of the bulk, placed by the mean potential at the middle layers' cations, so they leave out surface states and confinement.", "the_film's_own_edges": {"r²SCAN+rVV10": {"top": {"ionisation_energy": 6.29, "electron_affinity": 2.29}, "bottom": {"ionisation_energy": 6.83, "electron_affinity": 2.83}, "gap": 4.0}, "one-shot HSE06": {"top": {"ionisation_energy": 7.06, "electron_affinity": 1.93}, "bottom": {"ionisation_energy": 7.6, "electron_affinity": 2.46}, "gap": 5.13}, "HSE06": {"top": {"ionisation_energy": 6.99, "electron_affinity": 2.01}, "bottom": {"ionisation_energy": 7.59, "electron_affinity": 2.61}, "gap": 4.98}}, "the_crystal's_edges": {"r²SCAN+rVV10": {"top": {"ionisation_energy": 6.37, "electron_affinity": 1.42}, "bottom": {"ionisation_energy": 6.91, "electron_affinity": 1.95}, "gap": 4.95}, "one-shot HSE06": {"top": {"ionisation_energy": 7.12, "electron_affinity": 0.91}, "bottom": {"ionisation_energy": 7.65, "electron_affinity": 1.45}, "gap": 6.21}, "HSE06": {"top": {"ionisation_energy": 7.03, "electron_affinity": 0.92}, "bottom": {"ionisation_energy": 7.64, "electron_affinity": 1.53}, "gap": 6.11}}}, "r²SCAN+rVV10_structure": {"about": "Coordinations are Hoppe's effective ones, with their weighted bond lengths. An anion's charge is Bader's, with its hydrogens'. A face's anions are those down to 1.2 Å under its outer layer of cations.", "space_group_within_0.05_A": "P1", "its_cut_leaves_two_like_faces": false, "the_crystal": {"coordination": 6.6, "bond_A": 2.147, "bader_charge_e": 2.67, "anions": ["4 O on 3 cations at 2.12 Å, -1.33 e", "4 O on 4 cations at 2.21 Å, -1.34 e"]}, "layers_of_cations_from_the_top": {"coordination": [5.6, 6.2, 6.8, 6.7, 6.8, 5.5], "bond_A": [2.112, 2.137, 2.154, 2.155, 2.161, 2.088], "bader_charge_e": [2.62, 2.66, 2.67, 2.67, 2.67, 2.63]}, "spacings_between_them_A": [2.419, 2.507, 2.446, 2.441, 2.336], "their_changes_from_the_crystal's_percent": [-2.4, 1.2, -1.3, -1.5, -5.7], "each_face's_anions_and_any_foreign_ones_inside": {"top": ["1 O on 2 cations at 2.01 Å, -1.24 e", "2 O on 3 cations at 2.19 Å, -1.35 e", "1 O on 4 cations at 2.19 Å, -1.32 e", "1 OH on 2 cations at 2.19 Å, -0.68 e"], "bottom": ["1 O on 2 cations at 2.05 Å, -1.31 e", "1 O on 3 cations at 2.16 Å, -1.27 e", "1 O on 4 cations at 2.24 Å, -1.36 e", "1 OH on 2 cations at 2.28 Å, -0.72 e"]}, "cell_A": [[5.165, 0.0, 0.0], [0.0, 5.381, 0.0], [0.0, 0.0, 29.5]], "fractional_positions": {"H": "0.5754 0.3771 0.7635; 0.2846 0.3833 0.2365", "O": "0.4967 0.2764 0.7403; 0.5092 0.7649 0.7361; 0.9401 0.3497 0.6784; 0.0578 0.8450 0.6783; 0.4615 0.2131 0.6572; 0.5365 0.7194 0.6525; 0.0745 0.6248 0.5926; 0.9301 0.1208 0.5923; 0.4711 0.2772 0.5740; 0.5262 0.7818 0.5706; 0.9293 0.3687 0.5096; 0.0758 0.8684 0.5094; 0.4631 0.2274 0.4899; 0.5411 0.7282 0.4872; 0.0852 0.6218 0.4289; 0.9222 0.1225 0.4269; 0.4621 0.2661 0.4073; 0.5384 0.7671 0.4021; 0.8964 0.3975 0.3501; 0.0805 0.8749 0.3496; 0.4312 0.2352 0.3258; 0.5141 0.7308 0.3138; 0.8728 0.1054 0.2812; 0.0440 0.6372 0.2633; 0.4210 0.2609 0.2418", "Hf": "0.7037 0.9980 0.6975; 0.2992 0.5294 0.6960; 0.7590 0.4474 0.6162; 0.2633 0.9616 0.6132; 0.2738 0.5317 0.5299; 0.7343 0.0304 0.5296; 0.7413 0.4620 0.4470; 0.2660 0.9647 0.4467; 0.2641 0.5304 0.3655; 0.7283 0.0399 0.3627; 0.2216 0.9654 0.2854; 0.7332 0.4458 0.2844"}}, "notes_on_the_results": {"doubts": ["The bare film leaves this phase, so the energy of the change from it includes that, and is only rough. "]}, "run_times": ["a crystal's r²SCAN+rVV10 relaxation in VASP, with steps from PET-MAD (12 atoms): 430 s on 8 vCPUs (AMD EPYC).", "a crystal's r²SCAN+rVV10 relaxation in VASP, with steps from PET-MAD, 2 runs (12 atoms): 473 to 526 s each on 16 vCPUs (AMD EPYC).", "a search of the faces with the learned potential PET-MAD, 5 runs (36 to 39 atoms): 194 to 651 s each on 16 vCPUs (AMD EPYC, Intel Xeon).", "a film's r²SCAN+rVV10 relaxation in VASP, with steps from PET-MAD, 14 runs (36 to 39 atoms): 608 to 3,425 s each on 16 vCPUs (AMD EPYC, Intel Xeon).", "relaxations with the learned potential PET-MAD, 4 runs (36 to 39 atoms): 24 to 97 s each on 8 vCPUs (AMD EPYC).", "a film's single points in VASP, in r²SCAN+rVV10, r²SCAN, PBEsol and the LDA, with Bader's charges by critic2, 2 runs (36 to 39 atoms): 567 to 649 s each on 16 vCPUs (AMD EPYC, Intel Xeon).", "a film's one-shot HSE06 single point in VASP, after one in r²SCAN+rVV10, 2 runs (36 to 39 atoms): 383 to 401 s each on 16 vCPUs (AMD EPYC).", "a film's HSE06 single point in VASP, after one in r²SCAN+rVV10, 2 runs (36 to 39 atoms): 1,481 to 2,722 s each on 32 vCPUs (AMD EPYC, Intel Xeon).", "a crystal's single points in VASP, in r²SCAN+rVV10, r²SCAN, PBEsol and the LDA, with Bader's charges by critic2, 3 runs (12 atoms): 137 to 257 s each on 8 vCPUs (AMD EPYC).", "a crystal's one-shot HSE06 single point in VASP, after one in r²SCAN+rVV10, 4 runs (12 atoms): 74 to 135 s each on 8 vCPUs (AMD EPYC).", "a crystal's HSE06 single point in VASP, after one in r²SCAN+rVV10, 2 runs (12 atoms): 396 to 427 s each on 16 vCPUs (AMD EPYC).", "a crystal's HSE06 single point in VASP, after one in r²SCAN+rVV10, 2 runs (12 atoms): 583 to 599 s each on 32 vCPUs (AMD EPYC).", "a crystal's single points in VASP, in r²SCAN+rVV10, r²SCAN, PBEsol and the LDA, with Bader's charges by critic2 (12 atoms): 176 s on 16 vCPUs (AMD EPYC).", "a molecule's r²SCAN+rVV10 relaxation in VASP, and its single points in the other functionals (3 atoms): 457 s on 16 vCPUs (AMD EPYC)."]}